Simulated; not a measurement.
{"formula": "CO2", "space_group": "Pa-3", "property": "band gap", "method": {"name": "HSE06, without phonons or spin–orbit coupling, but for the values that name the coupling", "program": "dft", "known_error": "In our tests on crystals of molecules or rare-gas atoms, HSE06's gap was 2 to 4.6 eV narrower than our G₀W₀'s and 3.8 narrower than one measured band gap, though 0.3 above one edge of absorption."}, "structure": {"cell": {"a": 5.442}, "sites": [["C", "4a", 0, 0, 0], ["O", "8c", 0.1231, 0.1231, 0.1231]], "relaxed_in": "r²SCAN+rVV10", "starting_structure": "a measured one from the Crystallography Open Database"}, "values": {"band_gap_eV": 8.73, "gap_type": "direct", "valence_top_at": "Γ", "conduction_bottom_at": "Γ", "least_direct_gap_eV": 8.73, "band_gap_with_spin_orbit_eV": 8.73}, "ground_state": {"method": "r²SCAN+rVV10", "program": "dft", "energy_above_hull_meV_per_atom": 0, "band_gap_eV": 7.51, "magnetic_order": "none"}, "notes_on_the_results": {"notes": ["Spin–orbit coupling doesn't change the gap in r²SCAN on this structure, and so is taken not to change HSE06's.", "The remaining notes are on the crystal's structure and ground state.", "Its volume ends 9% smaller than in the measured structure from which it began. The calculation leaves out thermal and zero-point expansion."]}, "run_times": {"this_property": ["HSE06 single point (12 atoms, 32 k-points): 5 s on 16 vCPUs (Intel Xeon).", "r²SCAN single point, 2 runs (12 atoms): 4 s (54 k-points) and 5 s (250 k-points) on 4 vCPUs (Intel Xeon).", "r²SCAN single point with band energies, 2 runs (12 atoms, 54 k-points): 3 s (bands at 2 k-points) and 5 s (bands at 35 k-points) on 4 vCPUs (Intel Xeon).", "r²SCAN+SOC single point with band energies (12 atoms, 54 k-points, with a search for the band edges over many further k-points): 6 s on 16 vCPUs (AMD EPYC).", "Together these used 4.1 vCPU-minutes.", "Of these, the runs added for a study of the band edges with spin–orbit coupling (methods run: r²SCAN, r²SCAN+SOC) used 2.7 vCPU-minutes.", "A calculation may also rest on runs that weren't added for it."]}}